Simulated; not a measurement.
{"formula": "LaYZn2As2O2", "space_group": "P4mm", "property": "point defect", "of": {"defect": "Cr on Zn's site"}, "method": {"name": "r²SCAN supercell at one k-point, searched from several starting structures in PBEsol, corrected for its size, and set against HSE06's band edges", "program": "VASP 6.6.1, with our DFT code for the band edges and the permittivity, and pydefect 0.10.1 for the correction", "known_error": "Twenty-nine levels of Ti to Cu, nearly all in tetrahedral semiconductors, were 0.2 eV from measured ones on average, but both in gaps of over 3.5 eV were 0.8 too high; formation energies were 0.5 eV off for Schottky and Frenkel pairs, nearly all in halides, and a like calculation of neutral oxygen vacancies was 0.8 eV off."}, "notes": ["Charges from +4 to −2 were calculated, in a supercell of 64 atoms whose images lie 11.4 Å apart. There, at one mean-value k-point, away from Γ, VASP relaxed 39 defect structures with PBEsol, and then, with r²SCAN, the best at each charge that the defect held. A relaxation stops, often at its first step in the second functional, once it is predicted to gain under 4 meV more in the first or 8 meV in the second, and that gain is counted. One that runs out of steps may have up to 50 meV left. The size correction (after Kumagai and Oba) uses a static permittivity of 19 to 28 by axis.", "The remaining notes are on the crystal's structure and ground state.", "The gap in r²SCAN is typically 20 to 30% too narrow, by our tests."], "caution": "Some of these results are doubtful; see the notes after them.", "values": {"host_band_gap_eV": 1.57, "stable_charges": [1, 0, -1], "further_charges_may_be_stable": true, "transition_levels": [{"charges": "+1/0", "above_valence_band_eV": 0.35, "below_conduction_band_eV": 1.23}, {"charges": "0/-1", "above_valence_band_eV": 0.54, "below_conduction_band_eV": 1.03}], "formation_energy_with_fermi_level_at_valence_band_top_eV": {"+1": 0.36, "0": 0.71, "-1": 1.24}, "formation_energy_with_fermi_level_in_mid_gap_eV": 0.46, "growth_for_these_energies": {"favours_the_defect": "most", "chemical_potentials_from_elements_at_0_K_eV": {"Cr": -0.2, "Zn": -0.07}, "in_equilibrium_with": ["the phases into which the crystal would decompose, in its place", "solid YZnAsO from the Materials Project", "solid CrAs from the Materials Project", "solid YAs from the Materials Project", "solid CrZn₂ (structure by analogy)", "solid Y₂O₃ from the Materials Project"]}, "unpaired_electrons": {"+1": 3, "0": 4, "-1": 5}}, "structure": {"cell": {"a": 4.014, "c": 9.005}, "sites": [["La", "1a", 0, 0, 0], ["Y", "1b", 0.5, 0.5, 0.2555], ["Zn", "2c", 0.5, 0, 0.6294], ["As", "1a", 0, 0, 0.456], ["As", "1b", 0.5, 0.5, 0.8042], ["O", "2c", 0.5, 0, 0.1415]], "relaxed_in": "r²SCAN", "starting_structure": "a calculated one from the Open Quantum Materials Database"}, "ground_state": {"method": "r²SCAN", "program": "our DFT code", "energy_above_hull_meV_per_atom": 10, "magnetic_order": "none"}, "notes_on_the_results": {"notes": ["Aligned by the mean electrostatic potential, HSE06's valence-band top lies 0.22 eV below r²SCAN's, and its conduction-band bottom 0.21 eV above r²SCAN's, whose gap is 1.14 eV with the supercell's settings. Unless it is said below, a deep level stays put while those edges move, so its depth changes by that edge's shift.", "At a charge of +1 and 0 the hole has a wide orbital made of the band's own states, so that hole's energy is counted from the valence-band top, and moves with it from r²SCAN to HSE06.", "At a charge of +1, with three unpaired electrons and 87% of the atoms' spin on one Cr, it has 4 As at 2.49 to 2.52 Å and 4 Zn at 2.86 Å, where Zn had 4 As at 2.55 Å and 4 Zn at 2.84 Å. At a charge of 0, with four unpaired electrons and 90% of the atoms' spin on one Cr, it has 4 As at 2.55 to 2.60 Å and 4 Zn at 2.83 Å, where Zn had 4 As at 2.55 Å and 4 Zn at 2.84 Å. At a charge of −1, with five unpaired electrons and 91% of the atoms' spin on one Cr, it has 4 As at 2.62 to 2.65 Å and 4 Zn at 2.79 Å, where Zn had 4 As at 2.55 Å and 4 Zn at 2.84 Å.", "These energies put the crystal 10 meV per atom above its competing phases of other formulas, which is within the functional's error, so it is taken as level with them, which narrows the chemical potentials' range or fixes them.", "The following capture's numbers are only for information, and aren't settled, since a carrier has a wide orbital, which so small a cell confines. At a charge of 0 the defect can capture an electron from the conduction-band bottom, which frees 1.04 eV. The atoms then move, by 1.8 amu^½ Å in mass-weighted distance, and give 0.20 eV to phonons, so the emission peaks at 0.83 eV. Of that relaxation, 0.11 eV is the correction for the cell's size, mostly for the ions' polarisation beyond it. The motion and its forces are only those within the cell. By the forces that set off that motion, the phonons' mean energy is 23 meV, and so the Huang–Rhys factor is 8.7. That makes the band 0.16 eV wide at half its height in the cold, and 0.25 eV at 300 K. The two states' parabolas cross 0.85 eV up, which is the classical barrier to capture without light. Any error in HSE06's gap passes into these energies.", "Where Cr has a partly filled d or f shell, its levels are less sure, since r²SCAN misplaces such a shell. At a charge of +4 a state with two unpaired electrons lay lowest in PBEsol, but had some of its charge in a band. So the one that was kept, with no unpaired electrons, may be an excited state, and that charge more stable than it seems.", "These further numbers aren't settled. A state at a charge of +2 isn't counted, since a carrier is too loosely held for this method to be trusted on its energy. If it is counted, then by r²SCAN's own states, at +4, +3, +2, +1, 0, −1 and −2, (+2/+1) lies 0.02 eV above the valence-band top. A carrier in a wide orbital is counted from its band edge there, and moves with it from r²SCAN to HSE06. The energy of so spread a hole depends on the cell. At its one k-point, the perfect crystal's highest filled level lies 0.10 eV below the valence-band top.", "With the Fermi level at the valence-band top, the formation energy is 1.46 eV at a charge of +4 and 0.63 eV at +3. By these runs those charges are never stable, and in a larger cell the defect may not keep them.", "O₂ is taken as no richer than at 1000 K and 1 bar, and all else is at 0 K. With the Fermi level less than 0.33 eV below the conduction-band bottom its energy is below zero, so it would form until it had pushed the Fermi level back.", "The charge 0 is stable by only 0.09 eV, which is within this method's error, so it may not be stable at all. Only the nearest neighbours are listed, so longer bonds may be left out."]}, "run_times": {"this_property": ["Our DFT code, r²SCAN single point (8 atoms, 64 k-points): 22 s on 4 vCPUs (Intel Xeon).", "Our DFT code, HSE06 single point with band energies (8 atoms, 147 k-points, bands at 1 k-point): 1.8 min on 16 vCPUs (Intel Xeon).", "Our DFT code, r²SCAN single point with band energies (8 atoms, 128 k-points, bands at 4 k-points): 14 s on 4 vCPUs (Intel Xeon).", "Our DFT code, r²SCAN DFPT Γ-point phonons, permittivity and Born charges with their ground state (8 atoms, 144 k-points, 486-point k-mesh for the density and further k-points of its own for the field's response): 90 s on 16 vCPUs (Intel Xeon).", "pydefect, finite-size charge corrections, 42 runs: 1 to 4 s each on 4 vCPUs, summing to 90 s.", "Its runs, timed or not, include those on the perfect crystal, and any on an element, but not those behind its hull of competing phases."]}}